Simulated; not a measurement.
{"formula": "LuNbO4", "space_group": "C2/m", "property": "relaxed structure and formation energy", "method": {"name": "r²SCAN", "program": "dft", "known_error": "On oxides and halides in our tests, it missed measured formation enthalpies by 0.07 eV per atom and volumes by 1% on average. Its competing phases and elements may have used one too. Put on one zero, their energies agreed within 0.13 meV per atom in nine of ten, but about one magnetic run in fifty ended in another state."}, "notes": ["A learned potential took the relaxation's first steps, and DFT finished it. No distortion of lower symmetry was looked for, except any that an order of spins or orbitals brings, so the crystal may be unstable against one.", "The hull is built from a list of measured and predicted phases of these elements, in the same method. Most of those were relaxed by a learned potential and then loosely by DFT, which in a few left the potential's cell as it was.", "In our tests the cohesive energies of 22 transition metals missed by 0.4 eV per atom on average, and a compound carries its elements' errors in proportion.", "A label such as O1 counts that element's sites, in the structure's order.", "The formation energy is relative to hcp Lu (ferromagnetic in r²SCAN, unlike the real metal; the moments lower that metal by about 25 meV per Lu atom), bcc Nb and O₂ molecules.", "In a wide-gap oxide of Ti, V, Nb, Ta, Mo or W, the gap in r²SCAN is typically 0 to 15% below the measured edge of absorption, by our tests."], "caution": "Some of these results are doubtful; see the notes after them.", "structure": {"cell": {"a": 13.281, "b": 3.954, "c": 7.047, "beta": 106.57}, "sites": [["Lu", "4i", 0.1962, 0, 0.2915], ["Nb", "4i", 0.0987, 0, 0.7102], ["O", "4i", 0.0496, 0, 0.3675], ["O", "4i", 0.1332, 0, 0.9779], ["O", "4i", 0.243, 0, 0.6415], ["O", "4i", 0.3753, 0, 0.3069]], "relaxed_in": "r²SCAN", "before_relaxation": {"source": "a calculated one from the Materials Project", "space_group": "C2/m", "cell": {"a": 13.367, "b": 3.997, "c": 7.129, "beta": 107.31}, "sites": [["Lu", "4i", 0.1957, 0, 0.2955], ["Nb", "4i", 0.1009, 0, 0.714], ["O", "4i", 0.049, 0, 0.3676], ["O", "4i", 0.1328, 0, 0.9821], ["O", "4i", 0.2457, 0, 0.6414], ["O", "4i", 0.37, 0, 0.3005]]}}, "values": {"formation_energy_eV_per_atom": -3.341, "energy_above_hull_meV_per_atom": 85, "cohesive_energy_eV_per_atom": 7.03, "band_gap_eV": 3.76, "gap_is_direct": false, "least_direct_gap_eV": 4.04, "density_g_per_cm3": 6.21, "volume_Å3_per_atom": 14.78, "magnetic_order": "none", "dimensions_of_bonding": 3, "is_polar": false, "nearest_neighbours_Å": {"Nb–O": 1.81, "Lu–O": 2.13}, "neighbours": {"Lu": "6 O at 2.13 to 2.37 Å", "Nb": "6 O at 1.81 to 2.31 Å [NbO₆ octahedron, uneven bonds, angles 75 to 105°]", "O1": "2 Nb at 1.89 and 2.31 Å and 1 Lu at 2.16 Å", "O2": "1 Nb at 1.81 Å and 1 Lu at 2.13 Å", "O3": "1 Nb at 2.11 Å and 3 Lu (2 at 2.14 and 1 at 2.37 Å)", "O4": "2 Nb at 2.02 Å (157° apart) and 1 Lu at 2.35 Å"}, "shortest_distances_of_other_pairs_Å": {"Nb–Nb": 3.35, "Lu–Nb": 3.37, "Lu–Lu": 3.49}, "lowest_mixture_of_other_formulas": [{"formula": "Lu3NbO7", "space_group": "P-1", "share_of_atoms": 0.611, "formation_energy_eV_per_atom": -3.596, "structure_is_by_analogy": true}, {"formula": "Nb2O5", "space_group": "C2/c", "share_of_atoms": 0.389, "formation_energy_eV_per_atom": -2.889, "structure_is_from": "the Materials Project"}], "energy_above_that_mixture_meV_per_atom": -20}, "notes_on_the_results": {"notes": ["Through its 6 O, Lu shares edges with 2 Lu and 3 Nb, and corners with 2 Lu (Lu–O–Lu 135°) and 2 Nb. Through its 6 O, Nb shares edges with 3 Lu and 1 Nb, and corners with 2 Lu and 2 Nb (Nb–O–Nb 157°).", "The crystal lies 85 meV per atom above another structure of this formula, one from the Materials Project in space group C2/c. That structure has a formation energy of −3.426 eV per atom and 11.8 Å³ per atom, and is listed with 12 atoms in its primitive cell. On its own mesh of k-points, that structure's gap is 4.1 eV in r²SCAN. The Materials Project or the COD lists a sample in that space group.", "No moments survive from a start with parallel spins.", "The band gap is indirect, from a point near k = (0.11, 0.41, −0.29) to the zone-boundary point k = (0, 0, 0.5). The least direct gap lies at the zone-boundary point k = (0, 0, 0.5). Here k is in the reciprocal axes of the conventional cell."]}, "run_times": {"relaxation_and_ground_state": ["The learned potential PET-MAD, first guess at the structure, which DFT may not use (12 atoms): 14 s on 4 vCPUs (AMD EPYC).", "r²SCAN single point, 2 runs (12 atoms): 17 s (72 k-points, spin-polarised) and 19 s (240 k-points) on 4 vCPUs (AMD EPYC).", "r²SCAN relaxation (12 atoms, 72 k-points, 5 steps): 7 s on 16 vCPUs (AMD EPYC).", "r²SCAN single point with band energies (12 atoms, 72 k-points, bands at 87 k-points): 8 s on 16 vCPUs (AMD EPYC).", "r²SCAN single point with band energies, 2 runs (12 atoms, 72 k-points): 11 s (bands at 15 k-points) and 14 s (bands at 28 k-points) on 4 vCPUs (AMD EPYC).", "Together these used 9.0 vCPU-minutes."]}}